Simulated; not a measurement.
{"formula": "RbAg2As3Se6", "space_group": "P2_1/c", "property": "Bader charges", "method": {"name": "r²SCAN+rVV10, with Bader's analysis of the density", "program": "our DFT code", "known_error": "In our tests on over 100 crystals, our DFT code's and VASP's mean charges of an element differed by 0.01 e in the median, and by about 0.3 e at most, in perchlorates, where our DFT code's match a calculation with all the electrons."}, "notes": ["A Bader charge is not an oxidation state: in a salt it's usually smaller, and in an alloy it also counts how the atoms share the space.", "Our own script averages the atoms' charges, and gives any maximum of the density on a bond between two like atoms of a non-metal or metalloid to those atoms.", "The remaining notes are on the crystal's structure and ground state.", "r²SCAN+rVV10 puts Cu's and Ag's filled d levels too high, so such a compound's gap is typically 0.6 to 1.1 eV too narrow, and can close."], "structure": {"cell": {"a": 9.901, "b": 7.587, "c": 19.84, "beta": 119.74}, "sites": [["Rb", "4e", 0.1591, 0.1827, 0.1681], ["Ag", "4e", 0.3517, 0.0095, -0.0002], ["Ag", "4e", 0.4525, 0.0327, 0.4197], ["As", "4e", 0.048, 0.1528, 0.3531], ["As", "4e", 0.2082, 0.6168, 0.0795], ["As", "4e", 0.3453, 0.6284, 0.2752], ["Se", "4e", 0.0176, 0.1969, 0.953], ["Se", "4e", 0.1349, 0.6924, 0.7662], ["Se", "4e", 0.2582, 0.6881, 0.9779], ["Se", "4e", 0.2715, 0.1985, 0.8699], ["Se", "4e", 0.4098, 0.718, 0.687], ["Se", "4e", 0.4481, 0.2439, 0.1086]], "relaxed_in": "r²SCAN+rVV10", "starting_structure": "a measured one from the Crystallography Open Database"}, "values": {"mean_charges_e": {"Rb": 0.83, "Ag": 0.31, "As": 0.49, "Se": -0.49}, "mean_basin_volumes_Å3": {"Rb": 28.9, "Ag": 21.7, "As": 22.2, "Se": 30.8}}, "ground_state": {"method": "r²SCAN+rVV10", "program": "our DFT code", "energy_above_hull_meV_per_atom": 0, "magnetic_order": "none"}, "run_times": {"this_property": ["Our DFT code, r²SCAN+rVV10 single point with Bader charges (48 atoms, 36 k-points): 2.9 min on 16 vCPUs (Intel Xeon)."]}}